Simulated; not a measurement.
{"subject": "Diffusion of Mo along the coincidence interface of W(001) with TiN(001)", "series": ["Solutes and the host's own atoms diffusing along the coincidence interface of W(001) with TiN(001), in which the moving element changes", "Diffusion of Mo along interfaces of W (bcc), in which the liner or cap changes"], "method": "Plane-wave PAW r²SCAN, at a cutoff of 510 eV, with no spin–orbit coupling, zero-point energy, tunnelling or entropy. The periodic cell has 143 sites and one defect, 9.0 Å from its images. Its size is fixed, as are the atoms at its second interface, 14.6 Å away through the W and 8.7 Å on the other side. The perfect crystal's cell has 128 sites, and meshes that are about as dense. A learned potential proposed the defect's forms and the hops between them, some of several atoms at once, from 4.5 Å into the W, where heights are negative, to 1.0 Å beyond the interface. The guest wasn't tried on the sites of the TiN or inside that, where it may lie lower. An optimiser of ours then relaxed on r²SCAN's forces the forms that might be lowest, and the forms and saddles of the lowest routes, aiming at 0.03 eV/Å, on 5 k-points and with a Gaussian smearing of 0.25 eV. Those runs had no spin. It passed by those of the host's hops that the potential, corrected by the case's DFT results, put about 0.3 eV or more under their route's top. For some lesser hop it found only a path that stays under the route's top, and no saddle. Hops in which atoms pass from site to site in a ring round the cell were left out. Each relaxed hop was traced from end to end, in steps that move no atom by more than about 1 Å, so a short one may have no points but its ends and its top. No frequencies were calculated. Each energy is a single point on 30 k-points, with a search for lower electronic states, extrapolated from a smearing of 0.15 eV. There the program solves a few k-points and interpolates to the rest, and the search's trials take a coarser mesh. The other methods are such single points on r²SCAN's deciding structures, on 30 k-points, scaled to their own volume of W: PBEsol (480 eV, lengths × 0.9952) and RPBE (480 eV, lengths × 1.0091). Lengths, charges and moments are r²SCAN's. A route is a chain of hops that carries Mo on without end, at least partly along the named direction, and its migration barrier is its highest point over that defect's lowest form. A guest and its vacancy or extra atom travel together, within about half the cell's width, so routes on which they part are left out. Each activation energy counts from the lowest state in its own cell, so where the interface binds the mover it can have a higher one than the crystal and still carry more. An activation energy adds the cost of forming that defect from the lowest state of Mo in the same cell, with the host's atoms taken from or given to the perfect crystal.", "known_errors": "In random cases without a gap, a second search, twice as hard and on another potential, changed the easiest direction's value by 0.03 eV on average (2% of the mean value), and by over 0.1 eV in 4 of 32, and the other direction's by 0.02 eV on average (1% of the mean value), and by over 0.1 eV in 3 of 32. In tests, mostly of metals' grain boundaries, a new search in a cell of about twice the area changed the easiest direction's value by 0.15 eV on average (8% of the mean value), and by over 0.1 eV in 7 of 12, and the other direction's by 0.13 eV on average (6% of the mean value), and by over 0.1 eV in 3 of 11. One ordered boundary or interface at 0 K isn't a real one, which is more disordered and has many routes.", "lab_check": "This sort missed its lab check, of activation energies along wires' interfaces. Differences between liners or caps were off by 0.39 eV, or 128% of their measured size. Real liners and caps are often amorphous, and ours are crystals.", "clean_interface": {"method": "r²SCAN", "surface_cells_of_wire_and_partner": [8, 9], "angle_between_their_shortest_lattice_vectors_deg": 45.0, "wire_strain_percent": 0, "partner_principal_strains_percent": [-0.2, -0.2], "wire_thickness_A": 14.6, "partner_thickness_A": 8.7, "wire_atoms_in_a_full_layer": 8, "wire_atoms_added_at_the_interface": -1, "wires_outer_layers": [{"atoms": 7, "spacing_from_the_partners_first_layer_A": 2.14}], "pairs_across_the_interface": {"W-N": {"shortest_A": 2.17, "within_2.8_A": {"pairs_per_nm2": 8.7, "mean_A": 2.23}}, "W-Ti": {"shortest_A": 2.57, "within_3.86_A": {"pairs_per_nm2": 39.8, "mean_A": 3.21}}}, "work_of_separation_J_m2": 2.54, "parted_face": "The faces keep the interface's own arrangement or number of atoms, so they aren't both perfect.", "work_of_adhesion_against_a_perfect_face_J_m2": 2.47, "work_of_parting_one_layer_within_the_wire_J_m2": 5.62, "found_by": "learned potentials' searches over translations and the number of the wire's atoms, with the lowest forms relaxed in r²SCAN. The orientation and termination were chosen, and the interface was kept sharp."}, "doubts": ["Some of these results are doubtful; see the notes after them."], "in_the_perfect_crystal": [{"defect": "Mo on a site", "searched": {"PET-MAD": {"starts": 5, "forms": 1}, "r²SCAN": {"forms": 1}}, "forms": [{"form": "A", "Mo": {"neighbours_A": {"W": [2.74, 2.74, 2.74, 2.74, 2.74, 2.74, 2.74, 2.74, 3.17, 3.17, 3.17, 3.17, 3.17, 3.17]}, "next_atom_beyond_those_A": 4.48, "Voronoi_volume_A3": 15.9, "from_the_nearest_W_site_A": 0.0, "Bader_charge_e": 0.16}, "over_the_lowest_form_eV": {"r²SCAN": 0.0}}], "lowest_form_over_the_lowest_state_of_Mo_here_eV": {"r²SCAN": 0.0, "PBEsol": 0.0, "RPBE": 0.0}}, {"defect": "Mo in place of W, with one W vacancy", "searched": {"PET-MAD": {"starts": 25, "forms": 5, "paths": 17}, "r²SCAN": {"forms": 5, "paths": 2, "further_tops_looked_at": 2}}, "forms": [{"form": "A", "Mo": {"neighbours_A": {"W": [2.72, 2.72, 2.72, 2.74, 2.74, 2.74, 2.75, 3.14, 3.14, 3.15, 3.18, 3.18, 3.19]}, "next_atom_beyond_those_A": 4.44, "Voronoi_volume_A3": 17.4, "from_the_nearest_W_site_A": 0.02, "Bader_charge_e": 0.22}, "emptiest_W_site_before_it_was_emptied": {"neighbours_A": {"W": [2.74, 2.74, 2.74, 2.74, 2.74, 2.74, 2.74, 2.74, 3.17, 3.17, 3.17, 3.17, 3.17, 3.17]}, "next_atom_beyond_those_A": 4.48, "Voronoi_volume_A3": 15.9}, "nearest_atom_to_that_site_now_A": 2.71, "Mo_to_that_A": 2.72, "over_the_lowest_form_eV": {"r²SCAN": 0.0}}, {"form": "B", "Mo": {"neighbours_A": {"W": [2.74, 2.74, 2.74, 2.75, 2.75, 2.75, 2.75, 2.76, 3.16, 3.16, 3.16, 3.18, 3.18, 3.18]}, "next_atom_beyond_those_A": 4.47, "Voronoi_volume_A3": 15.9, "from_the_nearest_W_site_A": 0.02, "Bader_charge_e": 0.17}, "emptiest_W_site_before_it_was_emptied": {"neighbours_A": {"W": [2.74, 2.74, 2.74, 2.74, 2.74, 2.74, 2.74, 2.74, 3.17, 3.17, 3.17, 3.17, 3.17, 3.17]}, "next_atom_beyond_those_A": 4.48, "Voronoi_volume_A3": 15.9}, "nearest_atom_to_that_site_now_A": 2.72, "Mo_to_that_A": 5.47, "over_the_lowest_form_eV": {"r²SCAN": 0.02}}, {"form": "C", "Mo": {"neighbours_A": {"W": [2.74, 2.74, 2.74, 2.74, 2.74, 2.74, 2.74, 2.75, 3.16, 3.16, 3.16, 3.17, 3.17, 3.18]}, "next_atom_beyond_those_A": 4.47, "Voronoi_volume_A3": 15.9, "from_the_nearest_W_site_A": 0.01, "Bader_charge_e": 0.18}, "emptiest_W_site_before_it_was_emptied": {"neighbours_A": {"W": [2.74, 2.74, 2.74, 2.74, 2.74, 2.74, 2.74, 2.74, 3.17, 3.17, 3.17, 3.17, 3.17, 3.17]}, "next_atom_beyond_those_A": 4.48, "Voronoi_volume_A3": 15.9}, "nearest_atom_to_that_site_now_A": 2.72, "Mo_to_that_A": 4.47, "over_the_lowest_form_eV": {"r²SCAN": 0.03}}, {"form": "D", "Mo": {"neighbours_A": {"W": [2.72, 2.72, 2.72, 2.72, 2.76, 2.76, 2.76, 2.76, 3.16, 3.16, 3.16, 3.16, 3.2]}, "next_atom_beyond_those_A": 4.44, "Voronoi_volume_A3": 16.1, "from_the_nearest_W_site_A": 0.03, "Bader_charge_e": 0.07}, "emptiest_W_site_before_it_was_emptied": {"neighbours_A": {"W": [2.74, 2.74, 2.74, 2.74, 2.74, 2.74, 2.74, 2.74, 3.17, 3.17, 3.17, 3.17, 3.17, 3.17]}, "next_atom_beyond_those_A": 4.48, "Voronoi_volume_A3": 15.9}, "nearest_atom_to_that_site_now_A": 2.71, "Mo_to_that_A": 3.14, "over_the_lowest_form_eV": {"r²SCAN": 0.05}}], "lowest_form_over_the_lowest_state_of_Mo_here_eV": {"r²SCAN": 3.53, "PBEsol": 3.37, "RPBE": 3.16}, "main_hops": [{"hop": 1, "between_forms": ["A", "A"], "atoms_that_move_A": [["Mo", 2.7]], "Mo_at_the_top": {"neighbours_A": {"W": [2.66, 2.66, 2.67, 2.7, 2.7, 2.71]}, "next_atom_beyond_those_A": 3.25, "Voronoi_volume_A3": 19.5, "Bader_charge_e": 0.25}, "top_over_its_two_ends_eV": {"r²SCAN": [1.67, 1.67]}, "top_over_the_lowest_form_eV": {"r²SCAN": 1.67}}, {"hop": 2, "between_forms": ["A", "C"], "atoms_that_move_A": [["W", 2.69]], "W_at_the_top": {"neighbours_A": {"W": [2.67, 2.67, 2.67, 2.68, 2.68, 2.68]}, "next_atom_beyond_those_A": 3.37, "Voronoi_volume_A3": 19.6, "Bader_charge_e": 0.11}, "top_over_its_two_ends_eV": {"r²SCAN": [1.89, 1.86]}, "top_over_the_lowest_form_eV": {"r²SCAN": 1.89}}], "lowest_route_in_any_direction": {"hops_in_a_repeat": 7, "repeat_A": 2.74, "highest_hop": 2, "migration_barrier_eV": {"r²SCAN": 1.89, "PBEsol": 1.74, "RPBE": 1.67}}}, {"defect": "Mo as an interstitial, or on a site beside an interstitial W atom", "not_calculated": "The learned potential put this defect's forms, and any routes that it found, over 1 eV above another's."}], "at_the_interface": [{"defect": "Mo on a site", "searched": {"PET-MAD": {"starts": 39, "forms": 23}, "r²SCAN": {"forms": 7}}, "forms": [{"form": "A", "Mo": {"height_A": -1.08, "neighbours_A": {"N": [2.2], "W": [2.53, 2.53], "Ti": [2.55]}, "next_atom_beyond_those_A": 2.9, "Voronoi_volume_A3": 16.3, "from_the_nearest_W_site_A": 0.02, "Bader_charge_e": 0.13}, "over_the_lowest_form_eV": {"r²SCAN": 0.0}}, {"form": "B", "Mo": {"height_A": -1.05, "neighbours_A": {"N": [2.41, 2.89], "Ti": [2.59, 2.66], "W": [2.6, 2.72, 2.78, 2.79, 3.06, 3.11]}, "next_atom_beyond_those_A": 3.17, "Voronoi_volume_A3": 15.7, "from_the_nearest_W_site_A": 0.01, "Bader_charge_e": 0.1}, "over_the_lowest_form_eV": {"r²SCAN": 0.06}}], "lowest_form_over_the_lowest_state_of_Mo_here_eV": {"r²SCAN": 0.0, "PBEsol": 0.0, "RPBE": 0.0}}, {"defect": "Mo in place of W, with one W vacancy", "searched": {"PET-MAD": {"starts": 292, "forms": 283, "paths": 377}, "r²SCAN": {"forms": 50, "paths": 11, "further_tops_looked_at": 8}}, "forms": [{"form": "A", "Mo": {"height_A": -1.04, "neighbours_A": {"N": [2.27, 2.94], "Ti": [2.59, 2.74], "W": [2.59, 2.64, 2.78, 2.81]}, "next_atom_beyond_those_A": 3.1, "Voronoi_volume_A3": 16.1, "from_the_nearest_W_site_A": 0.08, "Bader_charge_e": 0.07}, "emptiest_W_site_before_it_was_emptied": {"height_A": -1.08, "neighbours_A": {"N": [2.17], "W": [2.55, 2.55], "Ti": [2.57]}, "next_atom_beyond_those_A": 2.88, "Voronoi_volume_A3": 16.2}, "nearest_atom_to_that_site_now_A": 2.28, "Mo_to_that_A": 3.02, "over_the_lowest_form_eV": {"r²SCAN": 0.0}}, {"form": "B", "Mo": {"height_A": -1.08, "neighbours_A": {"N": [2.18], "W": [2.6, 2.6, 2.72, 2.72], "Ti": [2.72]}, "next_atom_beyond_those_A": 3.05, "Voronoi_volume_A3": 16.5, "from_the_nearest_W_site_A": 0.08, "Bader_charge_e": 0.08}, "emptiest_W_site_before_it_was_emptied": {"height_A": -1.08, "neighbours_A": {"N": [2.17], "W": [2.55, 2.55], "Ti": [2.57]}, "next_atom_beyond_those_A": 2.88, "Voronoi_volume_A3": 16.2}, "nearest_atom_to_that_site_now_A": 2.29, "Mo_to_that_A": 5.82, "over_the_lowest_form_eV": {"r²SCAN": 0.01}}, {"form": "C", "Mo": {"height_A": -1.09, "neighbours_A": {"N": [2.17]}, "next_atom_beyond_those_A": 2.63, "Voronoi_volume_A3": 16.5, "from_the_nearest_W_site_A": 0.13, "Bader_charge_e": 0.05}, "emptiest_W_site_before_it_was_emptied": {"height_A": -1.08, "neighbours_A": {"N": [2.17], "W": [2.55, 2.55], "Ti": [2.57]}, "next_atom_beyond_those_A": 2.88, "Voronoi_volume_A3": 16.2}, "nearest_atom_to_that_site_now_A": 2.29, "Mo_to_that_A": 3.62, "over_the_lowest_form_eV": {"r²SCAN": 0.04}}, {"form": "D", "Mo": {"height_A": -1.04, "neighbours_A": {"N": [2.28, 2.95], "W": [2.59, 2.68, 2.77, 2.77], "Ti": [2.62, 2.7]}, "next_atom_beyond_those_A": 3.09, "Voronoi_volume_A3": 16.1, "from_the_nearest_W_site_A": 0.09, "Bader_charge_e": 0.07}, "emptiest_W_site_before_it_was_emptied": {"height_A": -1.07, "neighbours_A": {"N": [2.18], "W": [2.58, 2.61, 2.76, 2.85], "Ti": [2.62, 2.94]}, "next_atom_beyond_those_A": 3.12, "Voronoi_volume_A3": 16.4}, "nearest_atom_to_that_site_now_A": 2.32, "Mo_to_that_A": 3.21, "over_the_lowest_form_eV": {"r²SCAN": 0.29}}, {"form": "E", "Mo": {"height_A": -2.49, "neighbours_A": {"W": [2.67, 2.73, 2.79, 2.79, 2.79, 2.8, 2.83, 3.16, 3.17, 3.17, 3.2, 3.23]}, "next_atom_beyond_those_A": 3.73, "Voronoi_volume_A3": 18.6, "from_the_nearest_W_site_A": 0.12, "Bader_charge_e": 0.23}, "emptiest_W_site_before_it_was_emptied": {"height_A": -1.05, "neighbours_A": {"N": [2.38, 2.9], "W": [2.61, 2.72, 2.77, 2.79, 3.05, 3.11], "Ti": [2.62, 2.67]}, "next_atom_beyond_those_A": 3.16, "Voronoi_volume_A3": 15.7}, "nearest_atom_to_that_site_now_A": 2.49, "Mo_to_that_A": 2.49, "over_the_lowest_form_eV": {"r²SCAN": 0.68}}], "lowest_form_over_the_lowest_state_of_Mo_here_eV": {"r²SCAN": 0.54, "PBEsol": 0.72, "RPBE": 0.43}, "main_hops": [{"hop": 1, "between_forms": ["D", "E"], "atoms_that_move_A": [["W", 2.97], ["Mo", 2.44]], "Mo_at_the_top": {"height_A": -1.04, "neighbours_A": {"N": [2.16], "W": [2.41]}, "next_atom_beyond_those_A": 2.74, "Voronoi_volume_A3": 17.7, "Bader_charge_e": 0.19}, "top_over_its_two_ends_eV": {"r²SCAN": [3.32, 2.93]}, "top_over_the_lowest_form_eV": {"r²SCAN": 3.61}}], "lowest_route_along_[010]": {"hops_in_a_repeat": 14, "repeat_A": {"[010]": 6.34, "[-100]": 6.34}, "highest_hop": 1, "migration_barrier_eV": {"r²SCAN": 3.61, "PBEsol": 3.4, "RPBE": 3.3}}, "lowest_route_along_[-100]": {"hops_in_a_repeat": 14, "repeat_A": {"[010]": 6.34, "[-100]": 6.34}, "highest_hop": 1, "migration_barrier_eV": {"r²SCAN": 3.61, "PBEsol": 3.4, "RPBE": 3.3}}}, {"defect": "Mo as an interstitial, or on a site beside an interstitial W atom", "searched": {"PET-MAD": {"starts": 332, "forms": 99, "paths": 737}, "r²SCAN": {"forms": 19, "paths": 8, "further_tops_looked_at": 15}}, "forms": [{"form": "A", "Mo": {"height_A": -1.22, "neighbours_A": {"Ti": [2.49], "N": [2.5], "W": [2.56, 2.57, 2.71, 2.78, 2.79, 3.0, 3.03, 3.03]}, "next_atom_beyond_those_A": 3.15, "Voronoi_volume_A3": 15.6, "from_the_nearest_W_site_A": 2.41, "Bader_charge_e": 0.06}, "over_the_lowest_form_eV": {"r²SCAN": 0.0}}, {"form": "B", "Mo": {"height_A": -1.21, "neighbours_A": {"N": [2.38], "Ti": [2.51], "W": [2.58, 2.59, 2.7, 2.77, 2.78, 3.02, 3.04, 3.04]}, "next_atom_beyond_those_A": 3.21, "Voronoi_volume_A3": 15.5, "from_the_nearest_W_site_A": 0.28, "Bader_charge_e": 0.1}, "W_atom_farthest_off_a_site": {"height_A": -1.23, "neighbours_A": {"N": [2.48], "Ti": [2.52], "W": [2.56, 2.57, 2.78, 2.79, 2.99, 3.02, 3.03], "Mo": [2.7]}, "next_atom_beyond_those_A": 3.18, "Voronoi_volume_A3": 15.6, "from_the_nearest_W_site_A": 2.38}, "Mo_to_that_A": 2.7, "host_atoms_well_off_their_sites": 1, "over_the_lowest_form_eV": {"r²SCAN": 0.06}}, {"form": "C", "Mo": {"height_A": -1.11, "neighbours_A": {"N": [2.35], "Ti": [2.58, 2.86], "W": [2.62, 2.62, 2.75, 2.82, 2.96]}, "next_atom_beyond_those_A": 3.11, "Voronoi_volume_A3": 16.0, "from_the_nearest_W_site_A": 0.14, "Bader_charge_e": 0.1}, "W_atom_farthest_off_a_site": {"height_A": -1.23, "neighbours_A": {"N": [2.48, 3.12], "Ti": [2.52], "W": [2.55, 2.58, 2.71, 2.76, 2.8, 3.02, 3.06], "Mo": [2.96]}, "next_atom_beyond_those_A": 3.28, "Voronoi_volume_A3": 15.6, "from_the_nearest_W_site_A": 2.36}, "Mo_to_that_A": 2.96, "host_atoms_well_off_their_sites": 1, "over_the_lowest_form_eV": {"r²SCAN": 0.13}}, {"form": "D", "Mo": {"height_A": -0.67, "neighbours_A": {"N": [1.96]}, "next_atom_beyond_those_A": 2.46, "Voronoi_volume_A3": 14.5, "from_the_nearest_W_site_A": 1.11, "Bader_charge_e": 0.17}, "W_atom_farthest_off_a_site": {"height_A": -0.64, "neighbours_A": {"N": [1.95]}, "next_atom_beyond_those_A": 2.47, "Voronoi_volume_A3": 14.3, "from_the_nearest_W_site_A": 1.58}, "Mo_to_that_A": 2.56, "host_atoms_well_off_their_sites": 1, "over_the_lowest_form_eV": {"r²SCAN": 0.62}}], "lowest_form_over_the_lowest_state_of_Mo_here_eV": {"r²SCAN": 0.75, "PBEsol": 0.58, "RPBE": 0.73}, "main_hops": [{"hop": 1, "between_forms": ["D", "C"], "atoms_that_move_A": [["W", 2.9], ["Mo", 2.79], ["W", 1.7]], "Mo_at_the_top": {"height_A": -0.8, "neighbours_A": {"N": [2.15, 2.72], "W": [2.44, 2.66, 2.84], "Ti": [2.54, 2.67]}, "next_atom_beyond_those_A": 3.07, "Voronoi_volume_A3": 16.7, "Bader_charge_e": 0.23}, "top_over_its_two_ends_eV": {"r²SCAN": [2.24, 2.72]}, "top_over_the_lowest_form_eV": {"r²SCAN": 2.85}}], "lowest_route_along_[010]": {"hops_in_a_repeat": 6, "repeat_A": {"[010]": 6.34, "[-100]": 6.34}, "highest_hop": 1, "migration_barrier_eV": {"r²SCAN": 2.85, "PBEsol": 2.71, "RPBE": 2.64}}, "lowest_route_along_[-100]": {"hops_in_a_repeat": 6, "repeat_A": {"[010]": 6.34, "[-100]": 6.34}, "highest_hop": 1, "migration_barrier_eV": {"r²SCAN": 2.85, "PBEsol": 2.71, "RPBE": 2.64}}}], "result": {"in the perfect crystal": {"carried_in_r²SCAN_by": "Mo in place of W, with one W vacancy", "activation_energy_eV": {"r²SCAN": 5.43, "PBEsol": 5.1, "RPBE": 4.83}}, "along [010]": {"carried_in_r²SCAN_by": "Mo as an interstitial, or on a site beside an interstitial W atom", "activation_energy_eV": {"r²SCAN": 3.6, "PBEsol": 3.29, "RPBE": 3.37}}, "along [-100]": {"carried_in_r²SCAN_by": "Mo as an interstitial, or on a site beside an interstitial W atom", "activation_energy_eV": {"r²SCAN": 3.6, "PBEsol": 3.29, "RPBE": 3.37}}, "segregation_energy_eV_negative_if_bound": {"r²SCAN": -0.41, "PBEsol": -0.35, "RPBE": -0.37}, "easiest_top_over_the_lowest_state_in_the_perfect_crystal_eV": {"r²SCAN": 3.19, "PBEsol": 2.95, "RPBE": 3.0}, "easiest_direction_less_the_perfect_crystal_eV": {"r²SCAN": -1.82, "PBEsol": -1.81, "RPBE": -1.46}, "agreement": "The methods agree on the sign. In r²SCAN, PBEsol and RPBE the activation energy is lower along the interface. They span 0.36 eV, or 20% of the largest.", "with_the_segregation_energy_counted": {"about": "That difference plus the segregation energy is the change in the activation energy of the flux of Mo, while it's dilute and in equilibrium with the perfect crystal. A strongly bound one soon fills its sites, and then gains less.", "easiest_direction_less_the_perfect_crystal_eV": {"r²SCAN": -2.23, "PBEsol": -2.16, "RPBE": -1.83}, "agreement": "The methods agree on the sign. In r²SCAN, PBEsol and RPBE that flux has a lower activation energy along the interface. They span 0.40 eV, or 18% of the largest."}, "log10_rates": {"about": "The common logarithm of (kT/h) exp(−E/kT), per second, with that activation energy as E. The prefactor is assumed, and entropies and correlation are left out, so it may be off by a few powers of ten.", "at_100_C": {"easiest direction": {"r²SCAN": -35.7, "PBEsol": -31.5, "RPBE": -32.6, "spread": 4.2}, "perfect crystal": {"r²SCAN": -60.4, "PBEsol": -56.0, "RPBE": -52.3, "spread": 8.1}}, "at_400_C": {"easiest direction": {"r²SCAN": -13.8, "PBEsol": -11.5, "RPBE": -12.1, "spread": 2.3}, "perfect crystal": {"r²SCAN": -27.5, "PBEsol": -25.0, "RPBE": -23.0, "spread": 4.5}}}}, "structures": {"of": "Mo as an interstitial, or on a site beside an interstitial W atom, at the interface, relaxed in r²SCAN", "cell_A": [[6.3378, 6.3378, 0.0], [-6.3378, 6.3378, 0.0], [-0.3245, -0.1591, 23.2528]], "interface_at_z_A": 11.63, "symbols": "Ti N Ti N Ti N Ti N Ti N Ti N Ti N Ti N Ti N W W W W W W W W Ti N Ti N Ti N Ti N Ti N Ti N Ti N Ti N Ti N Ti N Ti N Ti N Ti N Ti N Ti N Ti N Ti N Ti N Ti N Ti N Ti N Ti N Ti N Ti N Ti N Ti N Ti N W W W W W W W W W W W W W W W W W W W W W W W W W W W W W W W W W W W W W W W W W W W W W W W W W W W W W W W W W W W W W W W Mo", "lowest_form_A": [[6.41, -4.27, 19.05], [-0.03, -0.02, 19.1], [2.07, -0.14, 19.0], [2.14, -2.21, 19.09], [4.22, -2.2, 18.96], [4.22, -4.28, 18.87], [10.56, -0.16, 19.13], [4.22, 4.1, 19.36], [6.41, 4.2, 19.0], [6.3, 1.95, 19.12], [8.38, 2.06, 19.04], [8.47, -0.02, 19.1], [8.36, -2.13, 18.97], [2.14, 1.96, 19.13], [4.22, 2.05, 19.14], [4.22, -0.14, 18.91], [6.37, -0.15, 19.0], [6.3, -2.21, 19.07], [5.82, -5.66, 21.23], [5.84, -2.35, 21.23], [2.57, -2.35, 21.23], [2.66, 0.99, 21.28], [9.19, -2.43, 21.35], [8.93, 0.67, 21.23], [5.76, 1.0, 21.26], [5.55, 3.93, 21.37], [6.43, 2.08, 12.76], [6.35, -0.03, 12.63], [8.42, -0.15, 12.72], [8.53, -2.21, 12.67], [4.28, 4.13, 12.8], [4.27, 2.06, 12.87], [4.28, -0.15, 12.64], [4.27, -2.21, 12.42], [6.45, -2.22, 12.8], [6.35, -4.39, 12.63], [2.09, 2.07, 12.73], [2.19, -0.03, 12.66], [2.08, -2.22, 12.77], [8.53, 1.95, 12.66], [4.28, -4.26, 12.64], [10.61, -0.14, 12.87], [0.1, -0.16, 12.76], [6.36, 4.13, 12.69], [6.34, -0.08, 14.78], [6.37, -2.21, 14.81], [8.5, -2.21, 14.86], [2.13, 2.02, 14.84], [4.24, 1.98, 14.8], [4.26, -0.11, 14.78], [4.25, -2.21, 14.74], [4.26, -4.3, 14.78], [6.34, -4.34, 14.77], [0.03, -0.09, 14.85], [2.18, -0.08, 14.79], [2.14, -2.21, 14.81], [8.52, 2.0, 14.78], [8.47, -0.09, 14.84], [10.58, -0.05, 14.79], [4.25, 4.13, 14.89], [6.35, 4.13, 14.87], [6.37, 2.02, 14.85], [6.33, -2.22, 16.89], [6.36, -4.32, 16.92], [2.16, 2.02, 16.99], [2.12, -0.09, 16.92], [4.24, -0.04, 16.96], [4.24, -2.21, 16.88], [4.24, -4.36, 16.97], [10.57, -0.11, 16.98], [-0.02, -0.06, 16.98], [6.35, 4.13, 16.95], [2.14, -2.22, 16.91], [8.45, 2.02, 16.92], [8.49, -0.06, 16.97], [8.46, -2.21, 16.94], [4.24, 4.12, 17.03], [4.24, 2.04, 16.99], [6.31, 2.01, 16.99], [6.35, -0.09, 16.91], [7.34, -3.94, 22.75], [7.34, -0.78, 22.74], [4.19, -0.77, 22.72], [4.19, 2.37, 22.89], [10.52, -0.75, 22.83], [4.19, -3.95, 22.71], [7.38, 2.4, 22.76], [1.03, -0.79, 22.74], [9.23, -2.2, 1.14], [9.24, 0.98, 1.11], [6.09, 0.95, 1.12], [6.09, 4.14, 1.14], [6.09, -5.36, 1.12], [6.07, -2.2, 1.1], [2.92, -2.2, 1.11], [2.9, 0.95, 1.12], [10.82, -0.61, 2.7], [4.48, -3.78, 2.66], [7.66, 2.55, 2.68], [1.32, -0.62, 2.68], [7.64, -3.79, 2.68], [7.65, -0.62, 2.68], [4.48, -0.62, 2.66], [4.48, 2.55, 2.72], [9.22, 0.97, 4.26], [2.88, -2.2, 4.26], [6.05, 4.14, 4.28], [6.05, -5.37, 4.26], [6.05, -2.2, 4.25], [6.05, 0.97, 4.27], [2.88, 0.97, 4.27], [9.22, -2.2, 4.28], [4.45, -3.79, 5.82], [4.45, -0.61, 5.82], [1.27, -0.61, 5.85], [7.62, -3.78, 5.85], [7.62, -0.62, 5.85], [7.61, 2.55, 5.85], [4.45, 2.56, 5.87], [10.79, -0.62, 5.87], [6.04, -2.2, 7.39], [6.03, 0.98, 7.41], [2.84, 0.98, 7.41], [9.2, -2.2, 7.43], [9.18, 0.96, 7.41], [2.84, -2.2, 7.39], [6.01, 4.14, 7.42], [6.02, -5.38, 7.41], [7.6, -0.62, 9.04], [7.57, 2.57, 9.03], [4.42, 2.55, 9.07], [10.75, -0.61, 9.07], [4.42, -3.81, 8.93], [4.42, -0.59, 8.92], [1.23, -0.62, 9.03], [7.6, -3.78, 9.04], [9.14, 1.12, 10.54], [3.05, -2.19, 10.42], [6.02, 4.14, 10.55], [5.98, -5.2, 10.54], [5.97, 0.81, 10.53], [2.81, 0.82, 10.54], [9.1, -2.2, 10.55], [5.76, -2.18, 10.41]], "top_of_the_easiest_route_A": [[6.41, -4.27, 19.05], [-0.03, -0.02, 19.1], [2.07, -0.14, 19.0], [2.14, -2.21, 19.09], [4.22, -2.2, 18.96], [4.22, -4.28, 18.87], [10.56, -0.16, 19.13], [4.22, 4.1, 19.36], [6.41, 4.2, 19.0], [6.3, 1.95, 19.12], [8.38, 2.06, 19.04], [8.47, -0.02, 19.1], [8.36, -2.13, 18.97], [2.14, 1.96, 19.13], [4.22, 2.05, 19.14], [4.22, -0.14, 18.91], [6.37, -0.15, 19.0], [6.3, -2.21, 19.07], [5.82, -5.66, 21.23], [5.84, -2.35, 21.23], [2.57, -2.35, 21.23], [2.66, 0.99, 21.28], [9.19, -2.43, 21.35], [8.93, 0.67, 21.23], [5.76, 1.0, 21.26], [5.55, 3.93, 21.37], [6.07, 2.0, 12.79], [6.22, -0.26, 12.56], [8.27, -0.28, 12.8], [8.38, -2.3, 12.66], [4.16, 4.05, 12.78], [4.05, 1.86, 12.62], [4.17, -0.24, 12.7], [4.0, -2.28, 12.6], [6.14, -2.39, 12.81], [6.23, -4.43, 12.66], [1.98, 2.0, 12.77], [1.98, -0.16, 12.84], [1.9, -2.31, 12.78], [8.24, 1.92, 12.78], [4.08, -4.29, 12.75], [10.43, -0.12, 12.84], [-0.09, -0.18, 12.81], [6.19, 4.09, 12.7], [6.25, -0.18, 14.79], [6.25, -2.27, 14.84], [8.38, -2.26, 14.85], [2.02, 1.96, 14.85], [4.11, 1.94, 14.8], [4.14, -0.16, 14.8], [4.11, -2.27, 14.78], [4.12, -4.38, 14.82], [6.25, -4.39, 14.82], [-0.09, -0.14, 14.88], [2.06, -0.14, 14.82], [2.01, -2.27, 14.84], [8.33, 1.94, 14.8], [8.36, -0.16, 14.87], [10.45, -0.13, 14.82], [4.13, 4.07, 14.87], [6.23, 4.08, 14.87], [6.23, 1.96, 14.86], [6.28, -2.25, 16.91], [6.31, -4.34, 16.94], [2.11, 1.98, 16.98], [2.06, -0.12, 16.94], [4.19, -0.07, 16.95], [4.17, -2.23, 16.9], [4.18, -4.38, 16.97], [10.52, -0.14, 16.98], [-0.08, -0.09, 16.99], [6.28, 4.1, 16.96], [2.07, -2.25, 16.94], [8.39, 1.99, 16.94], [8.43, -0.09, 16.97], [8.41, -2.24, 16.94], [4.19, 4.09, 17.03], [4.18, 2.01, 16.97], [6.25, 1.98, 16.97], [6.29, -0.12, 16.92], [7.4, -3.91, 22.75], [7.41, -0.76, 22.74], [4.25, -0.74, 22.71], [4.25, 2.39, 22.89], [10.58, -0.72, 22.82], [4.25, -3.92, 22.71], [7.43, 2.43, 22.74], [1.1, -0.75, 22.74], [9.35, -2.14, 1.13], [9.36, 1.04, 1.1], [6.21, 1.01, 1.11], [6.22, 4.2, 1.12], [6.2, -5.3, 1.1], [6.19, -2.14, 1.1], [3.04, -2.14, 1.09], [3.02, 1.01, 1.12], [10.99, -0.53, 2.67], [4.65, -3.7, 2.65], [7.83, 2.64, 2.66], [1.49, -0.53, 2.67], [7.81, -3.7, 2.66], [7.82, -0.53, 2.66], [4.66, -0.54, 2.66], [4.66, 2.63, 2.7], [9.45, 1.08, 4.24], [3.11, -2.09, 4.24], [6.28, 4.25, 4.24], [6.28, -5.26, 4.24], [6.28, -2.08, 4.24], [6.28, 1.08, 4.25], [3.11, 1.08, 4.24], [9.44, -2.09, 4.25], [4.74, -3.64, 5.82], [4.73, -0.46, 5.82], [1.57, -0.47, 5.83], [7.9, -3.64, 5.81], [7.9, -0.48, 5.8], [7.92, 2.69, 5.79], [4.74, 2.68, 5.83], [11.07, -0.49, 5.78], [6.33, -2.01, 7.4], [6.37, 1.16, 7.4], [3.17, 1.14, 7.39], [9.51, -2.09, 7.36], [9.57, 1.15, 7.38], [3.2, -2.0, 7.38], [6.38, 4.28, 7.35], [6.37, -5.19, 7.38], [8.05, -0.38, 8.88], [8.01, 2.81, 8.91], [4.8, 2.72, 9.04], [11.22, -0.54, 8.8], [4.79, -3.58, 9.04], [4.79, -0.34, 8.98], [1.62, -0.42, 9.04], [7.88, -3.61, 8.95], [10.16, 0.26, 10.88], [3.32, -1.98, 10.52], [6.34, 4.36, 10.54], [6.35, -4.99, 10.57], [6.49, -1.5, 10.47], [3.26, 1.2, 10.53], [9.25, -2.12, 10.48], [7.54, 1.36, 10.82]]}, "notes_on_the_results": {"doubts": ["For Mo as an interstitial, or on a site beside an interstitial W atom, at the interface: at its highest point in either direction the two sides have sheared by 0.4 Å, which one defect couldn't do to a wide interface, so that barrier may depend on the cell's width.", "For Mo as an interstitial, or on a site beside an interstitial W atom, at the interface: its highest hop along [010] moves 3 atoms at once, by 7.4 Å in all, in a cell only 9.0 Å wide, so its barrier may depend on that width.", "For Mo as an interstitial, or on a site beside an interstitial W atom, at the interface: its highest hop along [-100] moves 3 atoms at once, by 7.4 Å in all, in a cell only 9.0 Å wide, so its barrier may depend on that width."]}, "run_times": ["search for forms and paths on the learned potential PET-MAD, 27 runs (127 to 144 atoms): 2 to 2,754 s each on 8 vCPUs (AMD EPYC, Intel Xeon).", "search for forms and paths on the learned potential PET-MAD, 2 runs (142 to 144 atoms): 3,011 to 6,229 s each on 16 vCPUs (AMD EPYC, Intel Xeon).", "force constants on the learned potential PET-MAD, from which DFT's optimiser starts, 24 runs (142 to 144 atoms): 37 to 311 s each on 8 vCPUs (AMD EPYC, Intel Xeon).", "r²SCAN relaxations of forms, paths and saddles in the DFT code, 28 runs (142 to 144 atoms): 18 to 533 s each on one H100.", "r²SCAN single point, with a search for lower electronic states, in the DFT code, 20 runs (127 to 144 atoms): 36 to 60 s each on one H100.", "PBEsol stresses of the perfect crystal, for its lattice, in the DFT code (1 atoms): 4 s on 16 vCPUs (AMD EPYC).", "PBEsol single point, with a search for lower electronic states, in the DFT code, 11 runs (127 to 144 atoms): 15 to 37 s each on one H100.", "RPBE stresses of the perfect crystal, for its lattice, in the DFT code (1 atoms): 5 s on 16 vCPUs (AMD EPYC).", "RPBE single point, with a search for lower electronic states, in the DFT code, 11 runs (127 to 144 atoms): 15 to 31 s each on one H100.", "r²SCAN single point, with a search for lower electronic states, in the DFT code, 2 runs (128 to 143 atoms): 710 to 775 s each on 16 vCPUs (Intel Xeon).", "PBEsol single point, with a search for lower electronic states, in the DFT code, 2 runs (128 to 143 atoms): 151 to 383 s each on 16 vCPUs (Intel Xeon).", "RPBE single point, with a search for lower electronic states, in the DFT code, 2 runs (128 to 143 atoms): 161 to 358 s each on 16 vCPUs (AMD EPYC 9R45, Intel Xeon).", "r²SCAN relaxations of forms, paths and saddles in the DFT code, 7 runs (127 to 128 atoms): 358 to 2,341 s each on 8 vCPUs (AMD EPYC 9755)."]}